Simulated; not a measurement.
{"material": "amorphous SiO₂/largely crystalline HfO₂ with an oxide layer of 75% Na and 25% Tb", "family": "dipole layers between amorphous silica and largely crystalline hafnia", "design": {"dopant": "Na", "codopant": "Tb", "share": 25}, "added_cations_1e14_per_cm2": {"Na": 5.44, "Tb": 1.81}, "method": "Learned potentials made this structure. NEP89 quenched the two films, and PET-MAD relaxed them, and then, with every mass set to 25 u, melted the middle of the stack at 5000 K, held it at 3200 K for 4.5 ps, cooled it to 1400 K in 9 ps and then to 100 K, and relaxed it. r²SCAN in our DFT code at 500 eV (PAW, Γ point, dipole correction) then relaxed it for up to 12 steps, towards 0.12 eV/Å. Atoms tagged 0 stayed where the potentials put them, and those tagged 2 moved as one body. The undoped stacks' and crystalline oxides' values were calculated beforehand in our DFT code, with the same PAW files. A threshold shift is the vacuum step of a blank, which is the same stack with a layer of HfO₂, less this stack's. The learned potential is poor for open 4f shells, so it melted Y in place of Tb, and only the DFT relaxation tells the two apart. There Tb is trivalent, with its 4f electrons held in the core, so their levels are left out of the gap.", "check_against_measurements": "This method missed its check: for six elements, differences between mean shifts were 0.32 V off, where 0.25 was allowed and predicting no change gives 0.44. That supports a large change's direction, and not its size. The other quantities are unchecked. No measured shift was compared for Na. No measured shift was compared for Tb.", "limits": "There is no silicon channel, gate metal or fixed charge, and the layer was put at the interface by hand. The potentials have no explicit long-range electrostatics. PET-MAD's energies favour large dipoles more than r²SCAN's do, so it probably exaggerates differences between layers. The slab's free faces can set its gap. The melt's height is fixed by an assumed volume for each oxide, which the added thickness mostly repeats.", "note": "This is one small glass. Its step scatters from glass to glass by 0.6 to 1.2 V, depending on the layer, so only the mean of many is a prediction. A state's shares are as our DFT code divides it among the atoms, and another division would give other shares.", "caution": "Some of these results are doubtful; see the notes after them.", "zero_of_the_shifts": "The blank only adds HfO₂ to HfO₂, which should shift nothing, yet its vacuum step lies 0.26 ± 0.05 V from that of the stack with no layer, for an unknown cause. So the zero of these shifts is unsure by about that much, and those from the blank were mostly more negative than the measured ones.", "threshold_shift_of_all_cells_V": {"mean": -1.317, "standard_error": 0.083, "cells": 126, "mean_from_the_stack_with_no_layer": -1.059}, "r2SCAN": {"vacuum_step_hafnia_less_silica_eV": 0.254, "slab_gap_eV": 3.733, "highest_filled_state_shares": {"O": 0.91, "Si": 0.0, "Hf": 0.06, "Na": 0.04, "Tb": 0.0}, "lowest_empty_state_shares": {"O": 0.7, "Si": 0.26, "Hf": 0.0, "Na": 0.04, "Tb": 0.01}, "threshold_shift_V": -2.084, "largest_force_left_eV_per_angstrom": 0.191, "dopants": {"Na": {"effective_coordination_number": 4.26, "oxygen_bond_angstrom": 2.34, "share_of_its_oxygens_on_Si": 0.59, "share_of_its_oxygens_on_Hf": 0.5}, "Tb": {"effective_coordination_number": 4.74, "oxygen_bond_angstrom": 2.241, "share_of_its_oxygens_on_Si": 0.67, "share_of_its_oxygens_on_Hf": 0.33}}, "Si_O_Si_bridges": 43, "oxygens_on_one_Si": 9, "O_O_bonds": 0}, "structure_from_the_learned_potentials": {"cell_angstrom": [10.5, 10.5, 28.0], "elements": "O O Si O O Si O O O O Si Si O Si O O Si Si Si O Si O O O Si Si O O O O Si Si O O O O Si O O O O O Si O Si Si O Si O O O O Si O O O O O O O O Si O Si Si Si O O Si O O O O O Hf O O O O O O Hf Hf Hf Hf O Hf Hf O O O O O O O Hf O Hf O O O O O O Hf O Hf Hf O O Hf O Hf O O O O O Hf Hf Hf O O Hf O O O Hf O O O Hf Hf O O Hf O O O O Hf Hf O O O O O Na Na Na O Tb O Na Na O Na Tb", "tags": "10011100110111100111001010010100011010000001010000110001011001111111010121122121211112211111222221211221122211222122111111112222111221221211222211111111111111", "positions_angstrom": [[1.286, 7.849, 17.182], [4.109, 6.675, 7.266], [1.584, 4.051, 7.79], [9.213, 9.675, 12.096], [7.97, 7.737, 14.372], [1.9, 2.927, 10.468], [2.352, 7.379, 5.513], [8.678, 5.124, 7.406], [3.001, 2.931, 11.642], [8.887, 3.561, 9.532], [1.629, 8.667, 6.234], [9.18, 6.669, 14.178], [10.466, 9.328, 9.738], [1.337, 8.583, 9.412], [6.011, 9.781, 12.439], [1.655, 8.47, 7.86], [7.398, 9.168, 8.322], [2.683, 9.312, 11.776], [9.196, 10.011, 10.526], [4.712, 4.133, 13.271], [3.836, 0.393, 6.091], [2.869, 3.189, 7.322], [3.39, 7.896, 12.015], [0.127, 3.354, 7.625], [2.699, 6.504, 11.263], [7.943, 5.652, 6.042], [7.91, 9.407, 5.222], [1.562, 7.266, 10.274], [6.96, 10.434, 7.402], [2.634, 9.599, 9.991], [5.672, 6.67, 7.686], [6.789, 10.482, 5.782], [5.194, 10.15, 5.541], [1.221, 9.449, 12.35], [3.527, 0.04, 12.346], [5.534, 3.272, 6.448], [10.317, 9.028, 13.146], [0.074, 8.82, 5.746], [6.182, 8.06, 8.382], [6.534, 6.389, 6.355], [7.602, 4.289, 5.17], [2.514, 9.981, 5.839], [3.943, 3.288, 6.092], [2.352, 1.599, 9.58], [9.007, 8.393, 5.948], [5.064, 0.346, 11.775], [3.984, 0.674, 7.697], [2.973, 6.073, 6.26], [8.116, 2.613, 7.073], [3.692, 1.853, 5.337], [0.442, 2.755, 11.136], [1.817, 4.156, 9.41], [9.042, 3.619, 7.921], [3.614, 4.779, 5.438], [7.008, 1.477, 5.137], [3.892, 6.07, 10.246], [8.846, 6.849, 5.396], [2.101, 5.508, 12.289], [6.31, 6.2, 11.386], [8.65, 8.45, 7.547], [5.913, 5.393, 8.654], [3.499, 0.539, 9.249], [8.505, 3.033, 12.081], [9.31, 2.589, 10.817], [4.566, 3.26, 11.96], [5.414, 5.46, 10.287], [5.598, 6.144, 15.179], [5.261, 3.855, 10.629], [7.038, 2.917, 5.907], [7.838, 9.473, 9.824], [1.665, 5.462, 7.011], [5.354, 1.842, 12.314], [0.581, 6.106, 22.856], [6.494, 4.731, 17.766], [8.183, 4.177, 18.687], [8.221, 7.847, 20.848], [5.5, 0.852, 21.043], [9.383, 4.156, 17.138], [8.265, 2.595, 22.802], [1.635, 9.644, 18.991], [0.575, 2.606, 22.862], [0.407, 2.666, 16.926], [2.674, 7.808, 18.739], [0.331, 9.633, 17.453], [0.075, 6.135, 17.324], [0.574, 9.608, 22.863], [6.973, 4.346, 22.429], [5.303, 9.398, 17.322], [9.469, 9.648, 19.22], [4.832, 0.435, 10.145], [4.006, 4.329, 17.082], [4.085, 6.098, 19.11], [8.221, 4.344, 20.844], [8.265, 9.592, 22.808], [5.5, 4.352, 21.039], [1.723, 7.857, 22.434], [0.25, 0.854, 21.046], [8.352, 0.918, 18.743], [2.971, 7.863, 20.847], [9.526, 0.865, 17.12], [6.994, 2.38, 18.539], [8.221, 0.843, 20.85], [5.5, 7.855, 21.041], [9.447, 2.603, 19.264], [2.665, 4.404, 18.688], [0.248, 7.856, 21.047], [4.385, 2.602, 21.329], [6.971, 7.847, 22.432], [4.146, 2.643, 19.185], [1.495, 6.121, 19.028], [1.721, 0.856, 22.437], [8.27, 6.091, 22.803], [9.636, 2.601, 21.331], [1.642, 0.629, 16.935], [5.824, 2.6, 22.856], [3.016, 9.608, 22.807], [1.376, 4.587, 17.068], [0.866, 2.72, 15.098], [5.123, 6.117, 17.143], [8.101, 8.056, 18.704], [5.382, 2.806, 17.401], [6.214, 2.756, 15.611], [9.279, 8.138, 17.175], [2.883, 0.858, 18.63], [2.972, 4.354, 20.843], [3.021, 6.107, 22.798], [3.019, 2.61, 22.805], [9.638, 6.1, 21.33], [10.366, 9.672, 14.596], [5.809, 9.368, 15.405], [3.942, 7.846, 17.097], [9.634, 9.603, 21.334], [6.97, 0.847, 22.434], [4.163, 9.556, 19.151], [5.828, 6.1, 22.853], [4.388, 6.103, 21.325], [4.5, 0.875, 17.242], [0.25, 4.351, 21.045], [9.081, 6.126, 18.995], [6.395, 7.538, 17.864], [1.726, 4.354, 22.432], [4.384, 9.604, 21.332], [5.823, 9.6, 22.86], [2.971, 0.861, 20.85], [7.066, 9.92, 18.227], [9.207, 1.081, 10.234], [10.139, 6.266, 15.405], [1.567, 0.685, 14.57], [10.177, 3.678, 13.492], [2.566, 4.542, 14.314], [1.693, 2.568, 18.603], [5.998, 7.942, 13.708], [10.141, 7.411, 13.046], [8.307, 9.571, 15.568], [5.882, 0.905, 14.448], [8.5, 5.304, 13.638], [8.393, 5.36, 11.326], [6.591, 4.392, 14.267]]}, "structure_after_r2SCAN": {"cell_angstrom": [10.5, 10.5, 28.0], "elements": "O O Si O O Si O O O O Si Si O Si O O Si Si Si O Si O O O Si Si O O O O Si Si O O O O Si O O O O O Si O Si Si O Si O O O O Si O O O O O O O O Si O Si Si Si O O Si O O O O O Hf O O O O O O Hf Hf Hf Hf O Hf Hf O O O O O O O Hf O Hf O O O O O O Hf O Hf Hf O O Hf O Hf O O O O O Hf Hf Hf O O Hf O O O Hf O O O Hf Hf O O Hf O O O O Hf Hf O O O O O Na Na Na O Tb O Na Na O Na Tb", "tags": "10011100110111100111001010010100011010000001010000110001011001111111010121122121211112211111222221211221122211222122111111112222111221221211222211111111111111", "positions_angstrom": [[1.838, 8.111, 16.469], [4.109, 6.675, 7.266], [1.584, 4.051, 7.79], [9.432, 10.049, 12.061], [8.619, 8.138, 13.994], [1.845, 2.913, 10.468], [2.352, 7.379, 5.513], [8.678, 5.124, 7.406], [2.92, 2.79, 11.672], [8.863, 3.686, 9.522], [1.629, 8.667, 6.234], [9.685, 6.97, 13.634], [10.56, 9.54, 9.692], [1.379, 8.689, 9.402], [6.481, 9.982, 11.963], [1.655, 8.47, 7.86], [7.398, 9.168, 8.322], [2.872, 9.391, 11.709], [9.249, 10.183, 10.466], [4.74, 4.273, 13.067], [3.836, 0.393, 6.091], [2.869, 3.189, 7.322], [3.24, 7.881, 12.012], [0.127, 3.354, 7.625], [2.638, 6.535, 11.18], [7.943, 5.652, 6.042], [7.91, 9.407, 5.222], [1.537, 7.317, 10.176], [6.96, 10.434, 7.402], [2.787, 9.614, 9.921], [5.672, 6.67, 7.686], [6.789, 10.482, 5.782], [5.194, 10.15, 5.541], [1.467, 9.989, 12.122], [3.934, -0.102, 12.317], [5.534, 3.272, 6.448], [10.66, 9.406, 12.969], [0.074, 8.82, 5.746], [6.182, 8.06, 8.382], [6.534, 6.389, 6.355], [7.602, 4.289, 5.17], [2.514, 9.981, 5.839], [3.943, 3.288, 6.092], [2.28, 1.592, 9.548], [9.007, 8.393, 5.948], [5.317, 0.452, 11.6], [3.984, 0.674, 7.697], [2.973, 6.073, 6.26], [8.116, 2.613, 7.073], [3.692, 1.853, 5.337], [0.359, 2.786, 11.091], [1.82, 4.152, 9.407], [9.042, 3.619, 7.921], [3.614, 4.779, 5.438], [7.008, 1.477, 5.137], [3.934, 6.202, 10.228], [8.846, 6.849, 5.396], [2.022, 5.414, 12.057], [6.417, 5.945, 11.306], [8.65, 8.45, 7.547], [5.913, 5.393, 8.654], [3.497, 0.604, 9.23], [8.393, 3.153, 12.05], [9.227, 2.691, 10.807], [4.47, 3.274, 11.89], [5.356, 5.392, 10.237], [6.212, 6.37, 14.589], [5.0, 3.809, 10.448], [7.038, 2.917, 5.907], [7.962, 9.44, 9.796], [1.665, 5.462, 7.011], [5.404, 1.945, 12.216], [1.123, 6.422, 22.198], [6.977, 5.037, 17.258], [8.705, 4.472, 18.062], [8.763, 8.163, 20.189], [6.043, 1.168, 20.384], [9.889, 4.47, 16.521], [8.808, 2.911, 22.143], [2.198, 9.942, 18.242], [1.118, 2.922, 22.203], [0.885, 2.954, 16.352], [3.188, 8.107, 18.071], [0.878, 9.92, 16.662], [0.591, 6.434, 16.711], [1.116, 9.924, 22.204], [7.515, 4.662, 21.77], [5.843, 9.686, 16.781], [10.025, 9.942, 18.548], [4.876, 0.63, 10.032], [4.518, 4.661, 16.426], [4.606, 6.407, 18.464], [8.763, 4.66, 20.185], [8.807, 9.908, 22.149], [6.042, 4.667, 20.38], [2.265, 8.173, 21.775], [0.793, 1.17, 20.387], [8.916, 1.215, 18.109], [3.513, 8.179, 20.188], [10.056, 1.183, 16.477], [7.559, 2.664, 17.854], [8.763, 1.159, 20.191], [6.042, 8.171, 20.382], [10.007, 2.907, 18.603], [3.202, 4.707, 18.045], [0.79, 8.172, 20.388], [4.927, 2.918, 20.67], [7.514, 8.163, 21.773], [4.686, 2.97, 18.527], [2.006, 6.436, 18.378], [2.263, 1.172, 21.778], [8.812, 6.407, 22.144], [10.178, 2.917, 20.672], [2.196, 0.971, 16.258], [6.366, 2.916, 22.198], [3.559, 9.924, 22.148], [1.9, 4.878, 16.443], [1.273, 3.03, 14.522], [5.676, 6.409, 16.532], [8.668, 8.351, 18.068], [5.928, 3.158, 16.772], [6.748, 3.161, 14.996], [9.842, 8.346, 16.542], [3.417, 1.17, 17.95], [3.514, 4.67, 20.184], [3.564, 6.422, 22.139], [3.561, 2.926, 22.146], [10.18, 6.416, 20.671], [10.886, 9.953, 14.446], [6.372, 9.664, 14.872], [4.49, 8.144, 16.457], [10.176, 9.919, 20.675], [7.512, 1.162, 21.775], [4.712, 9.88, 18.521], [6.37, 6.416, 22.194], [4.931, 6.419, 20.666], [5.071, 1.187, 16.587], [0.792, 4.667, 20.386], [9.627, 6.422, 18.372], [6.928, 7.843, 17.284], [2.268, 4.67, 21.773], [4.926, 9.92, 20.673], [6.365, 9.916, 22.201], [3.513, 1.176, 20.191], [7.666, 10.218, 17.511], [9.054, 1.23, 10.104], [10.653, 6.353, 14.749], [2.133, 1.13, 13.929], [10.704, 4.295, 13.074], [2.837, 4.833, 14.26], [2.233, 2.868, 17.984], [6.608, 8.178, 13.356], [10.701, 7.827, 12.633], [8.69, 10.035, 15.171], [6.233, 1.232, 14.181], [8.891, 5.806, 12.855], [8.58, 5.797, 10.623], [6.985, 4.58, 13.355]]}, "notes_on_the_results": {"known_limit": "Where our DFT code holds a lanthanide's 4f shell in the core, it uses pslibrary's PAW files with an added f projector. That projector was set by agreement with VASP, so a repeat in VASP isn't wholly independent. "}, "run_times": ["melt and quench of 2 cells with the learned potential PET-MAD, 64 runs (158 atoms): 2,491 to 6,196 s each on 4 vCPUs (AMD EPYC, Intel Xeon).", "r²SCAN relaxation in our DFT code, 127 runs (158 atoms): 100 to 1,220 s each on 16 vCPUs (AMD EPYC, Intel Xeon).", "HSE06 single point in our DFT code, 4 runs (158 atoms): 748 to 918 s each on 16 vCPUs (Intel Xeon)."]}